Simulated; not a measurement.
{"formula": "Ni2PdPt", "space_group": "Pmmm", "property": "band gap", "method": {"name": "HSE06, without phonons or spin–orbit coupling", "program": "dft", "known_error": "In our tests HSE06 closed several narrow gaps, of up to 0.3 eV, and an optical one of 0.75 eV. A zero can also be false where the real crystal has a lower symmetry."}, "notes": ["The remaining notes are on the crystal's structure and ground state.", "r²SCAN can give a metal moments that are too large, or that the real one lacks, and can choose the wrong order."], "structure": {"cell": {"a": 2.696, "b": 3.568, "c": 5.411}, "sites": [["Ni", "2q", 0, 0, 0.2532], ["Pd", "1f", 0.5, 0.5, 0], ["Pt", "1h", 0.5, 0.5, 0.5]], "relaxed_in": "r²SCAN", "starting_structure": "a calculated one from the Alexandria database"}, "values": {"band_gap_eV": 0.0}, "ground_state": {"method": "r²SCAN", "program": "dft", "energy_above_hull_meV_per_atom": 27, "band_gap_eV": 0.0, "band_gap_with_spin_orbit_eV": 0.0, "magnetic_order": "ferromagnetic"}, "notes_on_the_results": {"notes": ["Neither spin has a gap at the Fermi level in HSE06.", "The remaining notes are on the crystal's structure and ground state.", "The crystal's relaxation began in space group P4/mmm with 4 atoms in the primitive cell, and didn't keep that symmetry."]}, "run_times": {"this_property": ["HSE06 single point with band energies (4 atoms, 360 k-points, bands at 14 k-points, spin-polarised): 13 s on 16 vCPUs (AMD EPYC).", "HSE06 single point (4 atoms, 360 k-points, spin-polarised): 26 s on 16 vCPUs (Intel Xeon).", "Together these used 10 vCPU-minutes."]}}